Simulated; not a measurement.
{"formula": "YCo5P2", "space_group": "Immm", "property": "plasma frequency and Fermi velocity", "method": {"name": "r²SCAN", "program": "The DFT code and BoltzTraP2 26.3.1", "known_error": "In our tests on 28 metals, its plasma frequencies missed the measured ones by 13% in the median and were mostly too high, most of all in the magnets Fe and FeSn, at 1.7 and 2.6 times the measured."}, "notes": ["BoltzTraP2 interpolated the bands from 889 irreducible k-points. The sums over the Fermi surface are at 300 K, without spin–orbit coupling. The plasma frequency is Drude's, unscreened. All electrons are taken to have one mean free path λ, which isn't calculated. Correlations that make electrons heavier are left out.", "These are the figures of the magnetic order that is given, and can change much with that order.", "The remaining notes are on the crystal's structure and ground state.", "r²SCAN puts the magnetic metals Cr, Fe and Co too low in energy beside many of their compounds, so one that has been made can seem unstable, most of all where that element is among its competing phases.", "r²SCAN can give a metal moments that are too large, or that the real one lacks, and can choose the wrong order."], "structure": {"cell": {"a": 3.626, "b": 6.342, "c": 8.689}, "sites": [["Y", "2a", 0, 0, 0], ["Co", "2d", 0.5, 0, 0.5], ["Co", "8l", 0, 0.1888, 0.3521], ["P", "4j", 0.5, 0, 0.2553]], "relaxed_in": "r²SCAN", "starting_structure": "a calculated one from the Alexandria database"}, "values": {"plasma_frequency_eV": 2.47, "rms_fermi_velocity_1e5_m_per_s": 2.36, "resistivity_times_mean_free_path_1e-16_ohm_m2": 20.6, "lowest_plasma_frequency_eV": 2.36, "highest_plasma_frequency_eV": 2.55, "resistivity_times_mean_free_path_along_best_axis_1e-16_ohm_m2": 19.1, "resistivity_times_mean_free_path_along_worst_axis_1e-16_ohm_m2": 22.1}, "ground_state": {"method": "r²SCAN", "program": "dft", "energy_above_hull_meV_per_atom": 134, "magnetic_order": "antiferromagnetic"}, "notes_on_the_results": {"notes": ["The plasma frequency is 2.55 eV along b, 2.49 along a and 2.36 along c, with a root mean square of 2.47. On their own k-mesh, these sums have 0.52 states per eV and atom at the Fermi level.", "The resistivity times λ is 19.1 × 10⁻¹⁶ Ω m² along b, 21.0 along a and 22.1 along c, with a harmonic mean of 20.6."]}, "run_times": {"this_property": ["r²SCAN single point with band energies, 7 runs (16 atoms, 576 k-points, spin-polarised): from 47 s (bands at 296 k-points) to 1.8 min (bands at 320 k-points) on 16 vCPUs, summing to 8.5 min.", "BoltzTraP2, band interpolation and Boltzmann transport, 3 runs (16 atoms, 18 bands): from 10 s (116 irreducible k-points) to 14 s (889 irreducible k-points) on 4 vCPUs (AMD EPYC), summing to 34 s.", "Together these used 2.3 vCPU-hours."]}}